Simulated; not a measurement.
{"formula": "Sc2Mn2Fe15", "space_group": "R-3m", "property": "Bader charges", "method": {"name": "r²SCAN, with Bader's analysis of the density", "program": "our DFT code", "known_error": "In our tests on over 100 crystals, our DFT code's and VASP's mean charges of an element differed by 0.01 e in the median, and by about 0.3 e at most, in perchlorates, where our DFT code's match a calculation with all the electrons."}, "notes": ["Sites are numbered by element in the order of the structure's list, and are given only where an element's atoms differ by 0.05 e or more.", "A Bader charge is not an oxidation state: in a salt it's usually smaller, and in an alloy it also counts how the atoms share the space.", "Our own script averages the atoms' charges, and gives any maximum of the density on a bond between two like atoms of a non-metal or metalloid to those atoms.", "Electrons between the atoms, as in an electride, count as an atom's unless the density has a maximum there.", "The remaining notes are on the crystal's structure and ground state.", "r²SCAN puts the magnetic metals Cr, Fe and Co too low in energy beside many of their compounds, so one that has been made can seem unstable, most of all where that element is among its competing phases.", "r²SCAN can give a metal moments that are too large, or that the real one lacks, and can choose the wrong order."], "values": {"mean_charges_e": {"Sc": 1.59, "Mn": 0.32, "Fe": -0.25}, "charges_of_unlike_sites_e": {"Fe1": -0.32, "Fe2": -0.19, "Fe3": -0.29}, "mean_basin_volumes_Å3": {"Sc": 11.4, "Mn": 12.9, "Fe": 13.8}}, "structure": {"cell": {"a": 8.517, "c": 12.202}, "sites": [["Sc", "6c", 0, 0, 0.3458], ["Mn", "6c", 0, 0, 0.105], ["Fe", "9d", 0.5, 0, 0.5], ["Fe", "18f", 0.3036, 0, 0], ["Fe", "18h", 0.1693, 0.8307, 0.1775]], "relaxed_in": "r²SCAN", "starting_structure": "a guess, made by putting other elements into a known structure and scaling its cell"}, "ground_state": {"method": "r²SCAN", "program": "our DFT code", "energy_above_hull_meV_per_atom": 86, "magnetic_order": "ferrimagnetic"}, "run_times": {"this_property": ["Our DFT code, r²SCAN single point with Bader charges (19 atoms, 400 k-points, spin-polarised): 78 s on 16 vCPUs (Intel Xeon)."]}}